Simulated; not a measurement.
{"formula": "RuSb2", "space_group": "Pnnm", "property": "sound speeds, the Debye temperature, and rough estimates of the thermal conductivity", "method": {"name": "Christoffel's equation for sound, starting from the crystal as relaxed in rev-vdW-DF2", "program": "VASP 6.6.1", "run_in": "rev-vdW-DF2", "by_quantity": ["Debye temperature, longitudinal speed of sound, transverse speed of sound: rev-vdW-DF2, from the elastic constants"], "in_general": "The elastic constants, from strained cells in the ground state's own method, give the speeds and the Debye temperature. Cahill's model gives the conductivity of a glass, and Slack's formula a rough one for the crystal, with no scattering calculated and the anharmonicity guessed from Poisson's ratio. In our test on 51 measured crystals, with r²SCAN's elastic constants, Slack's was typically off by a factor of 2.6, either way. The ground state's own program gives the stresses. Our own scripts fit the elastic constants to them, and apply the published formulas."}, "values": {"longitudinal_sound_speed_of_a_polycrystal_in_km/s": 5.06, "shear_sound_speed_of_a_polycrystal_in_km/s": 3.01, "Debye_mean_of_the_sound_speeds_in_km/s": 3.29, "highest_sound_speed_in_any_direction_in_km/s": 5.74, "lowest_sound_speed_in_any_direction_in_km/s": 2.27, "acoustic_impedance_of_a_polycrystal_in_MRayl": 44.7, "Debye_temperature_from_the_elastic_constants_in_K": 352, "least_lattice_thermal_conductivity_at_300_K_by_Cahill's_model_in_W/(m_K)": 0.73, "lattice_thermal_conductivity_at_300_K_by_Slack's_formula_in_W/(m_K)": 23.3}, "structure": {"cell": {"a": 5.995, "b": 6.726, "c": 3.213}, "sites": [["Ru", "2a", 0, 0, 0], ["Sb", "4g", 0.1821, 0.3576, 0]], "relaxed_in": "rev-vdW-DF2", "starting_structure": "a measured one from the Crystallography Open Database"}, "notes_on_the_results": {"notes": ["Sound, from the elastic constants by VASP's rev-vdW-DF2: in a polycrystal 5.06 km/s lengthwise and 3.01 in shear, from a bulk modulus of 120 GPa, a shear modulus of 79.8 GPa and a density of 8.83 g/cm³. Its acoustic impedance is 44.7 MRayl.", "The three waves' speeds in km/s are 5.12, 3.61 and 3.20 along a; 5.62, 3.61 and 2.27 along b; 4.72, 3.20 and 2.27 along c. Over all directions they range from 2.27 to 5.74.", "Debye temperature: 352 K, from a mean speed of 3.29 km/s, which is over the single crystal's directions and weights the slowest waves most.", "Cahill's model gives 0.73 W/(m K) at 300 K for the conductivity that its lattice would have as a glass, which is roughly the least that it could have.", "Slack's formula gives 23 W/(m K) at 300 K, for 6 atoms in the primitive cell and a Grüneisen parameter of 1.40, which is only guessed from Poisson's ratio, 0.23. No scattering of phonons was calculated."]}, "run_times": {"this_calculation": ["The learned potential PET-OMat, finite-difference Hessian to precondition DFT's relaxation, 6 runs (6 atoms): 8 to 10 s each on 4 vCPUs, summing to 51 s.", "VASP, rev-vdW-DF2 relaxation in a fixed cell for the elastic constants, 6 runs (6 atoms, 2,520 k-points): from 12 min (2 steps) to 37 min (3 steps) on 16 vCPUs, summing to 2.4 h.", "Together these used 38 vCPU-hours."]}}